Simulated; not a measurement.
{"formula": "K2Ru(OH)6", "space_group": "P-1", "property": "magnetic ground state among collinear orders", "method": {"name": "r²SCAN", "program": "dft", "known_error": "On insulators without a U in our tests, it told rightly whether a magnet has a net moment or is an antiferromagnet in 124 of 135, missed measured ordered moments by 0.4 μB on average, and gave an order to 9 of 22 that really have none. Its competing phases and elements may have used any of our builds. Put on one zero, their energies agreed within 0.13 meV per atom in nine of ten, but about one magnetic run in fifty ended in another state."}, "notes": ["The moments are spins alone, and a site's is that within a sphere whose radius is about 0.4 of its atom's shortest bond. That holds only a third to three quarters of a 4d or 5d ion's spin."], "caution": "Some of these results are doubtful; see the notes after them.", "structure": {"cell": {"a": 5.567, "b": 5.578, "c": 5.636, "alpha": 70.88, "beta": 69.29, "gamma": 70.15}, "sites": [["K", "2i", 0.2956, 0.2731, 0.293], ["Ru", "1a", 0, 0, 0], ["O", "2i", 0.1812, 0.8156, 0.706], ["O", "2i", 0.188, 0.2825, 0.7992], ["O", "2i", 0.2981, 0.8001, 0.1693], ["H", "2i", 0.1874, 0.629, 0.7712], ["H", "2i", 0.229, 0.7969, 0.3551], ["H", "2i", 0.366, 0.2295, 0.8241]], "relaxed_in": "r²SCAN", "starting_structure": "a calculated one from the Open Quantum Materials Database"}, "values": {"magnetic_order": "antiferromagnetic", "kind_of_order_is_decided_in_this_method": true, "net_moment_μB_per_formula_unit": 0.0, "site_moments_μB": {"Ru": [1.2, -1.2]}, "list_of_orders_from_another_structure_or_filling": [{"order": "spins opposed in 1/3 of the Ru–Ru pairs at 5.58 Å", "energy_meV_per_magnetic_atom": -85}, {"order": "the ground state's order (spins opposed in 2/3 of the Ru–Ru pairs at 5.58 Å)", "energy_meV_per_magnetic_atom": -85}, {"order": "parallel spins", "energy_meV_per_magnetic_atom": 0}, {"order": "spins opposed in all of the Ru–Ru pairs at 5.58 Å", "energy_meV_per_magnetic_atom": 67}]}, "ground_state": {"method": "r²SCAN", "program": "dft", "energy_above_hull_meV_per_atom": 5}, "notes_on_the_results": {"notes": ["By their coarse meshes of k-points, the list's energies can be several meV off.", "The crystal's relaxation began in space group R-3 with 15 atoms in the primitive cell, and didn't keep that symmetry.", "Spins are opposed in half of the Ru–Ru pairs at 5.57 Å and in all at 5.64 Å. The spins form alternating (011) layers, 4.1 Å apart.", "This is the lowest state found from seven collinear starts. The list's distances and energies, per Ru, are from rougher runs with fewer k-points, on the structure to which parallel spins first relaxed. With the two compared states relaxed and with the full k-points, this state lies 4.8 meV per Ru below parallel spins. The order that is lowest in the list has no final run to set against this one, so the pattern of the opposed spins is in doubt. The list leaves out the state without moments, which lies at +683. In the list, the states at 0 and +67 are metals.", "The starting structure's symmetry leaves electrons in a partly filled degenerate level, which this order's lower symmetry splits. Parallel spins weren't found with the same distortion, so the small difference between the two may hold more than a coupling of the spins.", "The list is from before parallel spins gained 130 meV per Ru, so its differences hold much of that gain, and aren't couplings of the spins.", "Without a U, the gap in r²SCAN of a compound with moments on an open d shell can be several times too narrow.", "The ground state leaves out spin–orbit coupling, which is strong on Ru, and can change or remove the moments, and with them the order and any gap."]}}